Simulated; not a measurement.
{"formula": "SrZr6O2F22", "space_group": "P6_3mc", "property": "point defect", "of": {"defect": "Zr vacancy", "site": ["Zr", "6c", 0.1791, 0.8209, 0.652]}, "method": {"name": "r²SCAN supercell at one k-point, searched from several starting structures in PBEsol, corrected for its size, and set against HSE06's band edges", "program": "VASP 6.6.1, with our DFT code for the band edges and the permittivity, and pydefect 0.10.1 for the correction"}, "notes": ["Only the nearest neighbours are listed, so longer bonds may be left out.", "The remaining notes are on the crystal's structure and ground state.", "The gap of a halide in r²SCAN is typically 25 to 35% too narrow, by our tests."], "caution": "Some of these results are doubtful; see the notes after them.", "values": {"stable_charges": null, "transition_levels": null, "formation_energy_with_fermi_level_at_valence_band_top_eV": null, "formation_energy_with_fermi_level_in_mid_gap_eV": null}, "structure": {"cell": {"a": 7.51, "c": 15.03}, "sites": [["Sr", "2b", "1/3", "2/3", 0.0069], ["Zr", "6c", 0.1731, 0.8269, 0.3751], ["Zr", "6c", 0.1791, 0.8209, 0.652], ["O", "2b", "1/3", "2/3", 0.3535], ["O", "2b", "1/3", "2/3", 0.6772], ["F", "2a", 0, 0, 0.3074], ["F", "6c", 0.1135, 0.8865, 0.118], ["F", "6c", 0.1244, 0.8756, 0.9275], ["F", "6c", 0.1971, 0.8029, 0.5148], ["F", "6c", 0.4918, 0.5082, 0.1143], ["F", "6c", 0.493, 0.507, 0.9114], ["F", "12d", 0.0019, 0.331, 0.7635]], "relaxed_in": "r²SCAN", "starting_structure": "a guess, made by putting other elements into another crystal's structure, and relaxing or resizing it with learned potentials"}, "ground_state": {"method": "r²SCAN", "program": "our DFT code", "energy_above_hull_meV_per_atom": 0, "magnetic_order": "none"}, "notes_on_the_results": {"notes": ["Charges from +2 to −4 were calculated, in a supercell of 186 atoms whose images lie 13.0 Å apart. There, at one mean-value k-point, away from Γ, VASP relaxed 58 defect structures with PBEsol, and then, with r²SCAN, the best at each charge that the defect held. A relaxation stops, often at its first step in the second functional, once it is predicted to gain under 4 meV more in the first or 8 meV in the second, and that gain is counted. One that runs out of steps may have up to 50 meV left. The size correction (after Kumagai and Oba) uses a static permittivity of 11 to 32 by axis. Of two sites it is on the one that is lowest at a charge of −4, by 0.46 eV in PBEsol. Its other charges were started only there, and on another site its levels may differ.", "The band edges are HSE06's, by our DFT code, 6.8 eV apart. Aligned by the mean electrostatic potential, HSE06's valence-band top lies 0.80 eV below r²SCAN's, and its conduction-band bottom 0.49 eV above r²SCAN's, whose gap is 5.48 eV with the supercell's settings. Unless it is said below, a deep level stays put while those edges move, so its depth changes by that edge's shift.", "The defect's levels aren't settled, since at a charge of +2, 0, −1 and −2 a run didn't finish or didn't settle.", "The study goes on without counting those runs of the defect, so none of the numbers below is settled. That leaves no calculated state at a charge of +2 and 0, though one there may be stable. It may lie far lower, so any formation energy below may be far too high, and any charge beyond those that were calculated is a guess. Started from the distortion around one of the defect's states, the perfect supercell falls by 0.37 eV in PBEsol, and each state's energy may hold a gain of that kind. As the Fermi level rises through the gap, the defect's charge goes from +1 to −2, then −3, then −4. (+1/−2) isn't settled: at a charge of 0, a state that holds its hole may be missing. The charge of +1 may not be stable at all, since the state at a charge of 0 may lie lower. (−2/−3) lies 2.18 eV above the valence-band top and 4.59 eV below the conduction-band bottom. (−3/−4) lies 2.40 eV above the valence-band top and 4.38 eV below the conduction-band bottom.", "At a charge of −4, its nearest O (at first 2.04 Å away) moves about 0.05 Å outwards, and its 7 nearest F (at first 2.08 to 2.23 Å away) move about 0.2 Å outwards. At a charge of −3, with one unpaired electron and 85% of the atoms' spin on one O, its nearest O (at first 2.04 Å away) moves about 0.2 Å outwards, and its 7 nearest F (at first 2.08 to 2.23 Å away) move about 0.15 Å outwards. At a charge of −2, one F atom nearby moves 1.4 Å towards the site, and then has 1 O at 1.46 Å, while one other F atom moves 1.4 Å. At a charge of +1, with one unpaired electron and 83% of the atoms' spin on one O, one O atom nearby moves 2.4 Å, into the empty site, and then has 2 F at 1.44 Å.", "Formation energy, not settled: 4.80 eV with the Fermi level in mid-gap (9.10 eV at the valence-band top and −8.75 eV at the conduction-band bottom), under the conditions of growth that favour the defect most, with a chemical potential, counted from the element at 0 K, of −9.40 eV for Zr, in equilibrium with O₂ gas at 1000 K and 1 bar, solid ZrF₄ from the Materials Project and solid SrZrF₆ from the Materials Project. Under the conditions that favour it least, it costs 9.29 eV more. Where the energy is below zero, the defect would form until it had moved the Fermi level.", "At a charge of −3 the defect can capture an electron from the conduction-band bottom, which frees 4.38 eV. Its luminescence isn't settled, since its levels aren't, so these numbers are only for information. The atoms then move, by 3.9 amu^½ Å in mass-weighted distance, and give 2.18 eV to phonons, so the emission peaks at 2.20 eV. Of that relaxation, 0.36 eV is the correction for the cell's size, mostly for the ions' polarisation beyond it. The motion and its forces are only those within the cell. By the forces that set off that motion, the phonons' mean energy is 55 meV, and so the Huang–Rhys factor is 39. That makes the band 0.82 eV wide at half its height in the cold, and 0.92 eV at 300 K. The two states' parabolas cross 0.56 eV up, which is the classical barrier to capture without light. Any error in HSE06's gap passes into these energies.", "At a charge of +2, +1, 0, −1 and −2 at least one starting structure didn't settle, or rearranged the whole cell, and is left out. At a charge of −2 or above, the vacancy's holes can bond the anions around it in many ways. So further starting structures brought those anions together, or moved one towards the empty site. The most promising new structures, if any, were also relaxed in r²SCAN, and count where it finds them clearly lower. A still lower one isn't ruled out.", "These further numbers aren't settled. By r²SCAN's own states, at +1, −1, −2, −3 and −4, (+1/−2) lies 1.56 eV above the valence-band top."], "on_the_method": {"known_error": "This sort of defect wasn't checked systematically, but donors' levels deeper than 0.1 eV were 0.4 eV from measured ones on average, and anion vacancies' 0.6 eV; formation energies were 0.5 eV off for Schottky and Frenkel pairs, nearly all in halides, and a like calculation of neutral oxygen vacancies was 0.8 eV off."}}, "run_times": {"this_property": ["Our DFT code, r²SCAN single point (62 atoms, 18 k-points): 38 s on 4 vCPUs (AMD EPYC).", "Our DFT code, HSE06 single point with band energies (62 atoms, 18 k-points, bands at 1 k-point): 3.6 min on 32 vCPUs (AMD EPYC).", "Our DFT code, r²SCAN single point with band energies (62 atoms, 32 k-points, bands at 4 k-points): 21 s on 16 vCPUs (AMD EPYC).", "Our DFT code, r²SCAN DFPT Γ-point phonons, permittivity and Born charges with their ground state (62 atoms, 18 k-points, further k-points of its own for the field's response): 4.3 min on 16 vCPUs (AMD EPYC).", "pydefect, finite-size charge corrections, 40 runs: 2 to 5 s each on 4 vCPUs, summing to 2.0 min.", "Its runs, timed or not, include those on the perfect crystal, and any on an element, but not those behind its hull of competing phases."]}}